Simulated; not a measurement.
{"formula": "K2TlGaI4", "space_group": "P2/m", "property": "Bader charges", "method": {"name": "r²SCAN+rVV10, with Bader's analysis of the density", "program": "our DFT code", "known_error": "In our tests on over 100 crystals, our DFT code's and VASP's mean charges of an element differed by 0.01 e in the median, and by about 0.3 e at most, in perchlorates, where our DFT code's match a calculation with all the electrons."}, "notes": ["A Bader charge is not an oxidation state: in a salt it's usually smaller, and in an alloy it also counts how the atoms share the space.", "Our own script averages the atoms' charges, and gives any maximum of the density on a bond between two like atoms of a non-metal or metalloid to those atoms.", "The values leave out spin–orbit coupling.", "The remaining notes are on the crystal's structure and ground state.", "Without spin–orbit coupling, the gap in r²SCAN+rVV10 of a halide of Tl or Pb is typically about 10% too narrow.", "With spin–orbit coupling a gap in r²SCAN+rVV10 is usually too narrow, so it needn't be nearer the real one than the gap without."], "values": {"mean_charges_e": {"K": 0.82, "Tl": 0.59, "Ga": 0.59, "I": -0.7}, "mean_basin_volumes_Å3": {"K": 22.7, "Tl": 33.3, "Ga": 26.7, "I": 55.6}}, "structure": {"cell": {"a": 8.463, "b": 4.861, "c": 8.442, "beta": 109.31}, "sites": [["K", "1a", 0, 0, 0], ["K", "1f", 0, 0.5, 0.5], ["Tl", "1e", 0.5, 0.5, 0], ["Ga", "1g", 0.5, 0, 0.5], ["I", "2m", 0.2546, 0, 0.7422], ["I", "2n", 0.261, 0.5, 0.2625]], "relaxed_in": "r²SCAN+rVV10", "starting_structure": "a calculated one from the Alexandria database"}, "ground_state": {"method": "r²SCAN+rVV10", "program": "our DFT code", "energy_above_hull_meV_per_atom": 68, "magnetic_order": "none"}, "run_times": {"this_property": ["Our DFT code, r²SCAN+rVV10 single point with Bader charges (8 atoms, 120 k-points): 33 s on 4 vCPUs (Intel Xeon)."]}}